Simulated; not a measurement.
{"material": "amorphous SiO₂/largely crystalline HfO₂ with an oxide layer of 75% Sc and 25% Y", "family": "dipole layers between amorphous silica and largely crystalline hafnia", "design": {"dopant": "Y", "codopant": "Sc", "share": 75}, "added_cations_1e14_per_cm2": {"Sc": 5.44, "Y": 1.81}, "method": "Learned potentials made this structure. NEP89 quenched the two films, and PET-MAD relaxed them, and then, with every mass set to 25 u, melted the middle of the stack at 5000 K, held it at 3200 K for 4.5 ps, cooled it to 1400 K in 9 ps and then to 100 K, and relaxed it. r²SCAN at 500 eV (PAW, Γ point, dipole correction) then relaxed it for up to 12 steps, towards 0.12 eV/Å. Atoms tagged 0 stayed where the potentials put them, and those tagged 2 moved as one body. The undoped stacks' and crystalline oxides' values were calculated beforehand in the DFT code, with the same PAW files. A threshold shift is the vacuum step of a blank, which is the same stack with a layer of HfO₂, less this stack's.", "check_against_measurements": "This method missed its check: for six elements, differences between mean shifts were 0.32 V off, where 0.25 was allowed and predicting no change gives 0.44. That supports a large change's direction, and not its size. The other quantities are unchecked. Measured with Sc alone, in other stacks: −0.05 V for a whole film of its oxide, with fixed charge taken out (Adachi et al., ECS Transactions 11(4), 157, 2007). Measured with Y alone, in other stacks: −0.14 V for 0.1 nm of its oxide, and −0.22 V for 0.7 nm (Zheng et al., IEEE Transactions on Electron Devices, 2022).", "limits": "There is no silicon channel, gate metal or fixed charge, and the layer was put at the interface by hand. The potentials have no explicit long-range electrostatics. PET-MAD's energies favour large dipoles more than r²SCAN's do, so it probably exaggerates differences between layers. The slab's free faces can set its gap. The melt's height is fixed by an assumed volume for each oxide, which the added thickness mostly repeats.", "note": "This is one small glass. Its step scatters from glass to glass by 0.6 to 1.2 V, depending on the layer, so only the mean of many is a prediction. A state's shares are as the DFT code divides it among the atoms, and another division would give other shares.", "zero_of_the_shifts": "The blank only adds HfO₂ to HfO₂, which should shift nothing, yet its vacuum step lies 0.26 ± 0.05 V from that of the stack with no layer, for an unknown cause. So the zero of these shifts is unsure by about that much, and those from the blank were mostly more negative than the measured ones. This layer's mean shift is negative from the blank and positive from the stack with no layer, so the calculation doesn't show which way it moves a threshold.", "threshold_shift_of_all_cells_V": {"mean": -0.136, "standard_error": 0.066, "cells": 128, "mean_from_the_stack_with_no_layer": 0.129}, "r2SCAN": {"vacuum_step_hafnia_less_silica_eV": -1.979, "slab_gap_eV": 4.246, "highest_filled_state_shares": {"O": 0.94, "Si": 0.01, "Hf": 0.04, "Y": 0.01, "Sc": 0.0}, "lowest_empty_state_shares": {"O": 0.42, "Si": 0.02, "Hf": 0.15, "Y": 0.13, "Sc": 0.29}, "threshold_shift_V": 0.478, "largest_force_left_eV_per_angstrom": 0.087, "dopants": {"Sc": {"effective_coordination_number": 4.56, "oxygen_bond_angstrom": 2.058, "share_of_its_oxygens_on_Si": 0.54, "share_of_its_oxygens_on_Hf": 0.64}, "Y": {"effective_coordination_number": 5.56, "oxygen_bond_angstrom": 2.292, "share_of_its_oxygens_on_Si": 0.45, "share_of_its_oxygens_on_Hf": 0.73}}, "Si_O_Si_bridges": 37, "oxygens_on_one_Si": 22, "O_O_bonds": 0}, "structure_from_the_learned_potentials": {"cell_angstrom": [10.5, 10.5, 29.0], "elements": "O Si O O O O Si O O O Si O O O Si O O Si O Si O Si O O O Si O Si Si O Si Si O O O O Si O O O O O Si O O O O O Si Si Si Si O O O O O O O O Si O O Si Si Si O O Si O Si O O Hf O Hf Hf Hf Hf O Hf O Hf Hf O O Hf O Hf O Hf O Hf O O Hf O O O Hf O Hf O O O O O O O O O O Hf O O O O O O O O O O O Hf Hf Hf O Hf O O Hf O O O O Hf O Hf O Hf O O O O O Y Sc O Sc O O Sc O Y O O Sc O O O O Sc Sc", "tags": "01010000100110100100010101110100001000111101111011010101101111101001001111221122122112121211222211111221222112212122211112221221111212111222212111111111111111111111", "positions_angstrom": [[2.121, 7.28, 5.376], [10.287, 9.908, 12.117], [10.264, 1.556, 8.111], [2.198, 1.737, 12.264], [2.691, 8.242, 7.865], [8.355, 8.876, 6.93], [4.831, 10.38, 6.26], [0.05, 10.174, 6.15], [6.46, 0.076, 14.21], [6.27, 8.581, 8.498], [0.687, 0.964, 6.887], [4.684, 7.291, 10.443], [1.421, 2.494, 10.028], [10.127, 7.461, 5.747], [4.515, 6.862, 11.983], [0.096, 8.623, 8.163], [5.405, 4.219, 6.526], [5.976, 7.088, 9.469], [1.073, 3.748, 7.716], [0.381, 2.865, 8.87], [3.674, 9.359, 5.681], [9.138, 3.784, 11.136], [3.021, 3.514, 5.853], [9.042, 8.917, 11.989], [0.8, 4.905, 5.392], [7.426, 7.535, 15.673], [8.528, 7.817, 14.507], [7.421, 1.037, 15.033], [0.868, 6.426, 5.96], [1.498, 7.311, 10.06], [1.425, 3.586, 6.14], [3.498, 0.993, 8.482], [4.831, 1.484, 5.785], [4.603, 10.494, 7.852], [10.385, 0.624, 11.035], [6.742, 6.724, 6.769], [9.913, 8.779, 6.7], [4.023, 2.496, 8.084], [3.537, 0.787, 10.116], [7.698, 2.362, 14.12], [5.937, 9.685, 17.952], [10.472, 5.086, 14.379], [6.857, 8.356, 7.012], [4.475, 5.32, 12.664], [5.896, 7.894, 15.305], [9.68, 3.698, 9.606], [7.242, 6.877, 10.448], [1.055, 6.288, 7.578], [0.69, 6.07, 19.018], [1.619, 7.717, 11.637], [1.317, 7.613, 8.468], [10.276, 0.895, 15.001], [0.813, 2.128, 5.737], [0.007, 0.201, 13.542], [2.126, 0.716, 7.63], [4.607, 2.402, 12.109], [0.539, 6.976, 12.595], [6.137, 9.443, 6.016], [9.438, 5.269, 11.849], [4.058, 10.355, 12.68], [3.689, 1.079, 11.722], [10.251, 2.441, 15.253], [1.672, 4.681, 12.36], [5.452, 5.758, 7.139], [0.798, 1.903, 11.41], [3.242, 7.932, 6.348], [4.287, 6.706, 6.532], [3.058, 7.462, 12.343], [4.372, 2.923, 6.541], [5.309, 5.519, 8.746], [0.307, 5.387, 12.822], [7.628, 3.352, 11.298], [5.946, 4.441, 17.862], [9.363, 3.028, 19.281], [2.478, 3.418, 21.603], [4.228, 4.832, 22.089], [5.991, 3.345, 19.532], [7.313, 0.699, 18.308], [4.228, 10.079, 22.102], [5.982, 5.944, 21.809], [5.559, 5.845, 14.524], [9.477, 3.414, 21.607], [0.728, 4.829, 22.089], [4.036, 2.771, 16.079], [0.681, 0.022, 16.041], [2.478, 0.692, 21.806], [9.399, 8.341, 19.556], [4.227, 8.705, 23.574], [2.504, 8.45, 19.578], [7.724, 3.456, 23.562], [4.272, 5.713, 18.074], [0.778, 7.314, 20.057], [9.479, 2.163, 23.191], [2.477, 8.666, 21.619], [4.224, 3.46, 23.56], [0.729, 10.077, 22.102], [2.008, 6.23, 18.081], [6.951, 1.553, 16.482], [4.16, 0.741, 15.849], [9.996, 8.684, 15.97], [7.702, 7.247, 19.696], [7.73, 4.83, 22.092], [0.728, 6.264, 23.62], [7.794, 9.773, 19.844], [4.229, 1.021, 23.619], [5.975, 3.419, 21.605], [5.976, 8.667, 21.619], [7.19, 5.091, 13.543], [7.722, 4.594, 19.883], [0.729, 1.019, 23.621], [0.731, 3.458, 23.56], [8.199, 8.058, 16.984], [2.478, 7.41, 23.198], [5.206, 3.722, 14.726], [7.734, 6.263, 23.623], [9.478, 0.686, 21.811], [5.98, 0.692, 21.809], [3.993, 5.962, 15.953], [2.604, 3.41, 14.905], [3.133, 3.981, 17.498], [0.794, 9.893, 20.004], [9.479, 5.942, 21.805], [9.476, 8.663, 21.618], [4.228, 6.265, 23.618], [5.932, 8.352, 19.452], [7.727, 10.077, 22.104], [5.978, 2.167, 23.19], [0.692, 4.632, 19.773], [0.806, 0.455, 18.23], [9.322, 1.246, 18.118], [2.448, 9.47, 17.915], [2.479, 2.168, 23.188], [4.088, 7.205, 19.53], [2.477, 5.944, 21.804], [0.664, 2.144, 19.503], [8.912, 4.079, 17.569], [7.704, 5.803, 18.16], [7.728, 1.018, 23.624], [9.48, 7.41, 23.198], [0.728, 8.705, 23.574], [5.98, 7.413, 23.2], [4.199, 4.413, 19.88], [7.724, 8.704, 23.576], [5.937, 6.899, 18.002], [10.168, 9.172, 17.92], [2.619, 1.562, 18.096], [1.815, 5.472, 15.862], [4.791, 9.793, 14.428], [5.758, 7.39, 12.896], [6.436, 3.326, 12.832], [0.82, 7.368, 15.761], [8.798, 0.168, 15.347], [8.004, 7.233, 12.252], [7.331, 5.872, 15.963], [8.736, 4.02, 15.248], [5.356, 1.716, 18.599], [4.18, 9.756, 19.957], [3.178, 3.662, 13.009], [1.254, 9.253, 11.838], [7.617, 2.08, 19.751], [10.207, 2.915, 12.061], [9.749, 6.438, 18.382], [2.392, 3.157, 19.348], [4.092, 0.171, 17.955]]}, "structure_after_r2SCAN": {"cell_angstrom": [10.5, 10.5, 29.0], "elements": "O Si O O O O Si O O O Si O O O Si O O Si O Si O Si O O O Si O Si Si O Si Si O O O O Si O O O O O Si O O O O O Si Si Si Si O O O O O O O O Si O O Si Si Si O O Si O Si O O Hf O Hf Hf Hf Hf O Hf O Hf Hf O O Hf O Hf O Hf O Hf O O Hf O O O Hf O Hf O O O O O O O O O O Hf O O O O O O O O O O O Hf Hf Hf O Hf O O Hf O O O O Hf O Hf O Hf O O O O O Y Sc O Sc O O Sc O Y O O Sc O O O O Sc Sc", "tags": "01010000100110100100010101110100001000111101111011010101101111101001001111221122122112121211222211111221222112212122211112221221111212111222212111111111111111111111", "positions_angstrom": [[2.121, 7.28, 5.376], [10.174, 9.929, 11.909], [10.264, 1.556, 8.111], [2.05, 1.709, 12.25], [2.691, 8.242, 7.865], [8.355, 8.876, 6.93], [4.831, 10.38, 6.26], [0.05, 10.174, 6.15], [6.257, 0.029, 13.953], [6.27, 8.581, 8.498], [0.687, 0.964, 6.887], [4.581, 7.356, 10.334], [1.39, 2.563, 10.061], [10.127, 7.461, 5.747], [4.396, 6.856, 11.846], [0.096, 8.623, 8.163], [5.405, 4.219, 6.526], [5.913, 7.106, 9.423], [1.073, 3.748, 7.716], [0.381, 2.865, 8.87], [3.674, 9.359, 5.681], [9.024, 3.792, 11.01], [3.021, 3.514, 5.853], [8.941, 8.931, 11.808], [0.8, 4.905, 5.392], [7.142, 7.658, 15.495], [8.248, 7.869, 14.314], [7.207, 1.029, 14.722], [0.868, 6.426, 5.96], [1.468, 7.253, 10.039], [1.425, 3.586, 6.14], [3.498, 0.993, 8.482], [4.831, 1.484, 5.785], [4.603, 10.494, 7.852], [10.306, 0.648, 10.84], [6.742, 6.724, 6.769], [9.913, 8.779, 6.7], [4.023, 2.496, 8.084], [3.43, 0.751, 10.088], [7.485, 2.349, 13.82], [5.615, 9.707, 17.662], [10.221, 5.115, 14.243], [6.857, 8.356, 7.012], [4.363, 5.284, 12.438], [5.603, 7.971, 15.145], [9.642, 3.71, 9.519], [7.156, 6.859, 10.401], [1.055, 6.288, 7.578], [0.356, 6.116, 18.724], [1.522, 7.718, 11.593], [1.317, 7.613, 8.468], [10.07, 0.95, 14.757], [0.813, 2.128, 5.737], [-0.135, 0.271, 13.313], [2.126, 0.716, 7.63], [4.452, 2.35, 12.028], [0.399, 7.001, 12.517], [6.137, 9.443, 6.016], [9.304, 5.28, 11.719], [3.831, 10.278, 12.601], [3.523, 1.038, 11.686], [10.02, 2.484, 15.053], [1.526, 4.711, 12.326], [5.452, 5.758, 7.139], [0.673, 1.908, 11.37], [3.242, 7.932, 6.348], [4.287, 6.706, 6.532], [2.957, 7.447, 12.301], [4.372, 2.923, 6.541], [5.309, 5.519, 8.746], [0.138, 5.41, 12.708], [7.503, 3.38, 11.095], [5.592, 4.434, 17.53], [9.039, 3.011, 19.004], [2.143, 3.428, 21.29], [3.894, 4.842, 21.776], [5.663, 3.359, 19.22], [7.002, 0.711, 17.988], [3.893, 10.089, 21.789], [5.648, 5.954, 21.495], [5.378, 5.833, 14.352], [9.142, 3.424, 21.294], [0.393, 4.84, 21.776], [3.843, 2.817, 15.951], [0.449, 0.069, 15.804], [2.143, 0.702, 21.493], [9.066, 8.383, 19.231], [3.892, 8.715, 23.261], [2.16, 8.44, 19.262], [7.389, 3.467, 23.248], [3.954, 5.76, 17.819], [0.405, 7.333, 19.792], [9.144, 2.173, 22.878], [2.142, 8.676, 21.306], [3.89, 3.47, 23.246], [0.394, 10.088, 21.789], [1.713, 6.353, 17.851], [6.736, 1.567, 16.168], [3.942, 0.804, 15.644], [9.769, 8.733, 15.696], [7.406, 7.253, 19.425], [7.395, 4.84, 21.779], [0.393, 6.274, 23.306], [7.467, 9.791, 19.541], [3.894, 1.031, 23.306], [5.64, 3.43, 21.292], [5.641, 8.677, 21.306], [7.026, 5.041, 13.412], [7.371, 4.597, 19.596], [0.394, 1.03, 23.308], [0.396, 3.468, 23.246], [7.905, 8.255, 16.774], [2.144, 7.421, 22.885], [4.97, 3.745, 14.53], [7.399, 6.274, 23.309], [9.143, 0.697, 21.498], [5.645, 0.702, 21.495], [3.741, 5.988, 15.714], [2.407, 3.406, 14.757], [2.766, 4.063, 17.266], [0.491, 9.918, 19.709], [9.145, 5.952, 21.491], [9.141, 8.673, 21.304], [3.893, 6.275, 23.305], [5.622, 8.375, 19.163], [7.392, 10.087, 21.791], [5.644, 2.178, 22.876], [0.359, 4.668, 19.453], [0.525, 0.489, 17.949], [9.018, 1.223, 17.851], [2.158, 9.493, 17.622], [2.144, 2.178, 22.875], [3.787, 7.245, 19.264], [2.142, 5.954, 21.49], [0.35, 2.172, 19.214], [8.585, 4.072, 17.323], [7.402, 5.805, 17.909], [7.394, 1.029, 23.311], [9.145, 7.42, 22.885], [0.394, 8.715, 23.261], [5.645, 7.423, 22.887], [3.889, 4.439, 19.595], [7.389, 8.714, 23.262], [5.646, 6.902, 17.755], [9.972, 9.16, 17.639], [2.334, 1.608, 17.844], [1.565, 5.487, 15.624], [4.581, 9.795, 14.34], [5.647, 7.332, 12.766], [6.247, 3.356, 12.565], [0.587, 7.415, 15.504], [8.598, 0.196, 15.039], [7.896, 7.263, 12.169], [7.091, 5.983, 15.763], [8.467, 4.016, 15.02], [5.039, 1.781, 18.205], [3.853, 9.774, 19.659], [3.052, 3.66, 12.906], [1.146, 9.258, 11.711], [7.271, 2.083, 19.438], [10.045, 2.905, 11.978], [9.436, 6.464, 18.031], [2.059, 3.204, 19.071], [3.777, 0.189, 17.694]]}, "run_times": ["melt and quench of 2 cells with the learned potential PET-MAD, 64 runs (164 atoms): 3,015 to 5,520 s each on 4 vCPUs (AMD EPYC, Intel Xeon).", "r²SCAN relaxation, 128 runs (164 atoms): 101 to 997 s each on 16 vCPUs (AMD EPYC, Intel Xeon).", "HSE06 single point, 4 runs (164 atoms): 421 to 898 s each on 16 vCPUs (AMD EPYC, Intel Xeon)."]}